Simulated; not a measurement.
{"formula": "MnZnGa", "space_group": "Cmcm", "property": "orbital make-up of the electronic states", "method": {"name": "r²SCAN, with Löwdin's projections of the states", "program": "our DFT code", "known_error": "In our tests on 61 crystals, our DFT code and VASP agreed within 0.05 eV on a centre and 1 point on a share nine times in ten, but another choice of orbitals often changes a share by 10 to 60% of itself, and typically moves a centre by 0.1 eV, or by 0.3 for an early metal's d and 0.7 for a metal's p."}, "notes": ["Our DFT code projects the states on free atoms' orbitals, made orthogonal by Löwdin's method, and our own script averages over energy, so counts and shares are approximate.", "A shell's centre is the mean energy of the middle 80% of its filled states, over all its element's atoms, and its marks are the means around their 10% and 90% points. Its count includes its share of the bonds, so a formally empty shell has one too.", "In our tests against measurement (in arXiv:1505.05245 and arXiv:2007.11150), r²SCAN put the d states of Zn and Cd 1.6 to 3.2 eV too high.", "Energies are from the Fermi level, and states are counted down to −12 eV, or −17 for Zn 3d, Ga 4s and Ga 4p. A shell may have gaps between its marks, so its centre is a mean and needn't be a level. Weight in a distant band can pull a mark far out, and the centre too.", "Densities of states are of both spins, and are converged to about 5%, except beside narrow peaks and in dips. Those at the Fermi level are averaged over about 0.1 eV, so beside a steep edge they take in its tail.", "The rest of the states lies in shells that aren't named, such as most elements' outer s, or in no orbital, as between the atoms. Most metals' empty p shells aren't projected on, so their neighbours' counts and shares take in part of that weight.", "The remaining notes are on the crystal's structure and ground state.", "A non-collinear magnetic order, of which none was calculated, may be lower.", "r²SCAN can give a metal moments that are too large, or that the real one lacks, and can choose the wrong order.", "r²SCAN's large moments on Mn made several metals' volumes over 5% too large in our tests."], "caution": "The crystal's structure or ground state is in some doubt; see the notes after the results.", "values": {"filled_shells": {"Mn 3d": {"electrons_per_atom": 5.8, "centre_eV": -2.8, "lower_mark_eV": -4.5, "upper_mark_eV": -0.9}, "Zn 3d": {"electrons_per_atom": 9.9, "centre_eV": -7.88, "lower_mark_eV": -8.3, "upper_mark_eV": -7.5}, "Ga 4s": {"electrons_per_atom": 1.4, "centre_eV": -6.96, "lower_mark_eV": -10.3, "upper_mark_eV": -2.1}, "Ga 4p": {"electrons_per_atom": 2.9, "centre_eV": -4.03, "lower_mark_eV": -8.5, "upper_mark_eV": -0.9}}, "states_at_the_fermi_level_per_eV_per_atom": 0.31, "mean_states_per_eV_per_atom_in_ranges_from_the_fermi_level": {"−1.5 to 0 eV": 0.44, "−0.3 to 0 eV": 0.37, "0 to 0.3 eV": 0.29, "0 to 1.5 eV": 0.51}, "shares_at_the_fermi_level_percent": {"Mn 3d": 52, "Ga 4p": 25, "Ga 4s": 3, "Zn 3d": 1, "the rest": 18}, "states_at_the_fermi_level_per_eV_per_atom_of_its_element": {"Mn 3d": 0.49, "Zn 3d": 0.01, "Ga 4s": 0.03, "Ga 4p": 0.23}}, "structure": {"cell": {"a": 3.92, "b": 11.363, "c": 3.9}, "sites": [["Mn", "4c", 0, 0.2484, 0.25], ["Zn", "4c", 0, 0.9145, 0.25], ["Ga", "4c", 0, 0.5916, 0.25]], "relaxed_in": "r²SCAN", "starting_structure": "a calculated one from the Alexandria database"}, "ground_state": {"method": "r²SCAN", "program": "our DFT code", "energy_above_hull_meV_per_atom": 76, "magnetic_order": "antiferromagnetic"}, "notes_on_the_results": {"notes": ["Within 1.5 eV of the Fermi level the density of states, per eV and atom and averaged over about 0.1 eV, is highest (0.84) at the upper end of that range. Within 1.5 eV of the Fermi level it is lowest (0.27) at +0.30 eV.", "The remaining notes are on the crystal's structure and ground state.", "In its magnetic order, a distortion strains the crystal by up to 0.4% and shifts atoms by up to 0.04 Å, which is averaged out in the structure that is given."]}, "run_times": {"this_property": ["Our DFT code, r²SCAN single point with density of states (12 atoms, 500 k-points, 2,916-point k-mesh for the density of states, spin-polarised): 2.5 min on 16 vCPUs (Intel Xeon)."]}}